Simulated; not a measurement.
{"formula": "ZrAg2Zn9", "space_group": "R-3m", "property": "orbital make-up of the electronic states", "method": {"name": "r²SCAN, with Löwdin's projections of the states", "program": "our DFT code", "known_error": "In our tests on 61 crystals, our DFT code and VASP agreed within 0.05 eV on a centre and 1 point on a share nine times in ten, but another choice of orbitals often changes a share by 10 to 60% of itself, and typically moves a centre by 0.1 eV, or by 0.3 for an early metal's d and 0.7 for a metal's p."}, "notes": ["Our DFT code projects the states on free atoms' orbitals, made orthogonal by Löwdin's method, and our own script averages over energy, so counts and shares are approximate.", "A shell's centre is the mean energy of the middle 80% of its filled states, over all its element's atoms, and its marks are the means around their 10% and 90% points. Its count includes its share of the bonds, so a formally empty shell has one too.", "In our tests against measurement (in arXiv:1505.05245 and arXiv:2007.11150), r²SCAN put the d states of Zn and Cd 1.6 to 3.2 eV too high.", "Energies are from the Fermi level, and states are counted down to −12 eV, or −17 for Zr 4d and Zn 3d. A shell may have gaps between its marks, so its centre is a mean and needn't be a level. Weight in a distant band can pull a mark far out, and the centre too.", "Densities of states are of both spins, and are converged to about 5%, except beside narrow peaks and in dips. Those at the Fermi level are averaged over about 0.1 eV, so beside a steep edge they take in its tail."], "caution": "Some of these results are doubtful; see the notes after them.", "structure": {"cell": {"a": 5.096, "c": 24.375}, "sites": [["Zr", "3a", 0, 0, 0], ["Ag", "6c", 0, 0, 0.1391], ["Zn", "3b", 0, 0, 0.5], ["Zn", "6c", 0, 0, 0.3334], ["Zn", "18h", 0.1644, 0.8356, 0.2486]], "relaxed_in": "r²SCAN", "starting_structure": "a calculated one from the Alexandria database"}, "values": {"filled_shells": {"Zr 4d": {"electrons_per_atom": 3.7, "centre_eV": -2.03, "lower_mark_eV": -6.4, "upper_mark_eV": -0.2}, "Ag 4d": {"electrons_per_atom": 9.9, "centre_eV": -5.09, "lower_mark_eV": -6.1, "upper_mark_eV": -4.3}, "Zn 3d": {"electrons_per_atom": 10.0, "centre_eV": -8.04, "lower_mark_eV": -8.7, "upper_mark_eV": -7.4}}, "states_at_the_fermi_level_per_eV_per_atom": 0.35, "mean_states_per_eV_per_atom_in_ranges_from_the_fermi_level": {"−1.5 to 0 eV": 0.32, "−0.3 to 0 eV": 0.28, "0 to 0.3 eV": 0.45, "0 to 1.5 eV": 0.32}, "shares_at_the_fermi_level_percent": {"Zr 4d": 54, "Zn 3d": 2, "Ag 4d": 1, "the rest": 43}, "states_at_the_fermi_level_per_eV_per_atom_of_its_element": {"Zr 4d": 2.27, "Ag 4d": 0.031, "Zn 3d": 0.009}}, "ground_state": {"method": "r²SCAN", "program": "our DFT code", "energy_above_hull_meV_per_atom": 63, "magnetic_order": "none"}, "notes_on_the_results": {"notes": ["Within 1.5 eV of the Fermi level the density of states, per eV and atom and averaged over about 0.1 eV, is highest (0.46) at +0.15 eV. It stays above half of that from −2.33 to +0.83 eV, which reaches beyond those 1.5 eV. Within 1.5 eV of the Fermi level it is lowest (0.19) at the upper end of that range.", "The rest of the states lies in shells that aren't named, such as most elements' outer s, or in no orbital, as between the atoms. At the Fermi level it is so large that the named shells are a poor description. Most metals' empty p shells aren't projected on, so their neighbours' counts and shares take in part of that weight."]}, "run_times": {"this_property": ["Our DFT code, r²SCAN single point with density of states (12 atoms, 8×8×8 k-mesh, 15×15×15 k-mesh for the density of states): 68 s on 16 vCPUs (Intel Xeon)."]}}